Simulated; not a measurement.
{"formula": "AgCuF3", "space_group": "C2/c", "property": "electric field gradients and quadrupole couplings", "method": {"name": "r²SCAN+U (U = 3 eV on Cu)", "program": "dft", "known_error": "In our tests on 74 crystals, none a known magnet or with a U, 83 quadrupole couplings lay typically 10% from the measured ones, but small ones can be far off, and in four salts with nearly degenerate d orbitals Fe's Mössbauer splittings were mostly 1.6 to 3 times too large."}, "notes": ["The gradients are for atoms at rest. Vzz is the tensor's principal value of largest size. A coupling is the size of eQVzz/h, for the isotope's tabulated quadrupole moment Q (Stone, IAEA, INDC(NDS)-0833, 2021). A site's number counts its element's sites in the structure's order.", "The gradients are those of the magnetic state, whose order, uneven filling of the orbitals or slight distortion can give a site a gradient or an asymmetry that the structure's symmetry forbids. Where it makes a site's atoms differ, the largest is given. An NQR line leaves out the hyperfine field of that order, which would split it.", "The remaining notes are on the crystal's structure and ground state.", "In our tests on five chlorides and bromides, the gap in r²SCAN with a U was up to 1.5 eV too narrow. We have tested no fluoride, whose gap may be several eV too narrow.", "r²SCAN+U can choose the wrong magnetic order, or give one to a crystal that really has none.", "Where Cu is beyond divalent, the gap and the moments can be false: r²SCAN with a U gave both to LaCuO₃, whose films are paramagnetic metals (Wang et al., arXiv:2504.07369, 2025).", "With a U, an order of the d orbitals can distort a crystal far more than it really does."], "caution": "The crystal's structure or ground state is in some doubt; see the notes after the results.", "structure": {"cell": {"a": 9.427, "b": 5.764, "c": 5.698, "beta": 126.79}, "sites": [["Ag", "4e", 0, 0.2437, 0.25], ["Cu", "4c", 0.25, 0.25, 0], ["F", "4e", 0, 0.6538, 0.25], ["F", "8f", 0.1991, 0.0227, 0.1784]], "relaxed_in": "r²SCAN+U (U = 3 eV on Cu)", "starting_structure": "a calculated one from the Alexandria database"}, "values": {"sites": {"Ag": {"Vzz_1e21_V_per_m2": -3.73, "asymmetry": 0.66}, "Cu": {"Vzz_1e21_V_per_m2": -22.3, "asymmetry": 0.58, "Vzz_axis": "at 90° to its shortest bond (to F)", "isotope": "63Cu", "quadrupole_coupling_size_MHz": 119, "highest_NQR_line_MHz": 62.5}, "F1": {"Vzz_1e21_V_per_m2": 9.4, "asymmetry": 0.55}, "F2": {"Vzz_1e21_V_per_m2": 8.43, "asymmetry": 0.28}}}, "ground_state": {"method": "r²SCAN+U", "program": "dft", "energy_above_hull_meV_per_atom": 1, "magnetic_order": "antiferromagnetic"}, "notes_on_the_results": {"notes": ["By Löwdin's projections, Cu's d orbitals hold 9.16 electrons, and dxy + dx²−y² − (dxz + dyz)/2 − dz² is −0.73, with z along the axis of Vzz. These counts move charge from anions to cations, so they compare only between sites with like neighbours, and to about 0.03 electron. A positive imbalance makes Vzz more positive, but uneven p orbitals, which aren't counted, often outweigh it.", "The remaining notes are on the crystal's structure and ground state.", "The crystal's relaxation began in space group Imma with 10 atoms in the primitive cell, and didn't keep that symmetry.", "The electrons with a U may settle in several states, and this is the lowest that a search found in this cell."]}, "run_times": {"this_property": ["r²SCAN+U single point with electric field gradients (20 atoms, 150 k-points, spin-polarised): 41 s on 16 vCPUs (AMD EPYC).", "r²SCAN+U single point (20 atoms, 150 k-points, spin-polarised): 50 s on 16 vCPUs (AMD EPYC).", "Together these used 24 vCPU-minutes."]}}